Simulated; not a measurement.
{"formula": "BaGe4O9", "space_group": "P321", "property": "piezoelectric response", "method": {"name": "r²SCAN, from the Berry phases and stresses of strained cells, the Born charges and the vibrations at Γ, at 0 K", "program": "dft", "known_error": "In our tests of r²SCAN on three crystals like wurtzite, d₃₃ was 2 to 20% from the measured one, and a soft crystal's coefficients, or those whose electrons' and atoms' parts largely cancel, can be much further off."}, "notes": ["The coefficients are the independent ones of one domain, in Voigt's notation, with x along a and y in the plane of a and b. e is for a held strain, and d for a free crystal. Both change sign in the inverted crystal.", "The remaining notes are on the crystal's structure and ground state.", "The gap in r²SCAN is typically 20 to 30% too narrow, by our tests."], "structure": {"cell": {"a": 11.649, "c": 4.755}, "sites": [["Ba", "3e", 0.332, 0, 0], ["Ge", "1a", 0, 0, 0], ["Ge", "2d", "1/3", "2/3", 0.1011], ["Ge", "3f", 0.821, 0, 0.5], ["Ge", "6g", 0.1498, 0.6625, 0.5916], ["O", "3f", 0.5179, 0, 0.5], ["O", "6g", 0.0636, 0.1519, 0.2352], ["O", "6g", 0.1115, 0.7868, 0.6916], ["O", "6g", 0.182, 0.5885, 0.8753], ["O", "6g", 0.2501, 0.5137, 0.3256]], "relaxed_in": "r²SCAN", "starting_structure": "a calculated one from the Materials Project"}, "values": {"largest_longitudinal_e_C_per_m2": 0.11, "largest_longitudinal_d_pC_per_N": 1.3, "largest_shear_d_pC_per_N": 2.6, "size_of_hydrostatic_d_pC_per_N": 0.0, "largest_longitudinal_g_mV_m_per_N": 14.7, "largest_thickness_coupling_k2_percent": 0.1, "largest_shear_thickness_coupling_k2_percent": 0.3, "largest_clamped_film_e31f_C_per_m2": 0.17, "largest_harvesting_figure_GPa": 0.33, "e_C_per_m2": {"e11": -0.11, "e14": 0.04}, "d_pC_per_N": {"d11": -1.3, "d14": 0.9}, "elastic_constants_GPa": {"C11": 156, "C12": 68.8, "C13": 65.1, "C33": 183, "C44": 52.2, "C14": 3.8}}, "ground_state": {"method": "r²SCAN", "program": "dft", "energy_above_hull_meV_per_atom": 0, "magnetic_order": "none"}, "notes_on_the_results": {"notes": ["The longitudinal e is largest in size along a, at −0.11 C/m². Of that, −0.04 comes from the electrons with the atoms held, and −0.07 from the atoms' shifts, to which the vibration at 181 cm⁻¹ (72% O and 27% Ge, by kinetic energy) gives −0.10.", "A plate's most nearly longitudinal thickness vibration has a coupling k² of up to 0.1%, with the plate's normal along a. Along it, the static permittivity with the cell held is 9.8, and the stiffness against stretching is 156 GPa. A shear thickness vibration's k² is up to 0.3%, with the normal along (x, y, z) = (0.00, −0.99, 0.17). Its motion is along (x, y, z) = (1.00, 0.00, 0.00), with an e of 0.11 C/m² in size and a stiffness at zero field of 42.8 GPa. The static permittivity along that normal is 9.8.", "In a film that its substrate holds in the plane, the transverse coefficient e₃₁,f, which is the charge on its faces for a stretch in the plane, is up to 0.17 C/m² in size, with the film's normal along a. With that normal, e₃₁,f is +0.17 C/m² for a stretch along (x, y, z) = (0.00, 0.96, 0.30), against +0.03 for one across that. Of the +0.17, +0.07 comes from the electrons with the atoms held, and +0.10 from the atoms' shifts, to which the vibration at 181 cm⁻¹ (72% O and 27% Ge, by kinetic energy) gives +0.15. The harvesting figure e₃₁,f²/ε is up to 0.33 GPa, with the normal along a, where the film's relative permittivity is 9.8.", "In size, the largest longitudinal d is 1.3 pC/N, along a. The largest voltage coefficient g of a plate with electrodes on its faces, which is d over the free crystal's permittivity, both along its normal, is 14.7 mV m/N, along a. The largest shear coefficient of any cut is 2.6 pC/N in size, with the field along (x, y, z) = (0.00, −0.99, 0.16), and the shear in a plane that contains the field. The crystal isn't polar, so an equal pressure on all sides gives no polarisation.", "The remaining notes are on the crystal's structure and ground state.", "The crystal's relaxation began in space group P3 with 42 atoms in the primitive cell, and ended within 0.03 Å of the higher symmetry of space group P321."]}, "run_times": {"this_property": ["r²SCAN DFPT Γ-point phonons, permittivity and Born charges with their ground state (42 atoms, 20 k-points, further k-points of its own for the field's response): 5.1 min on 16 vCPUs (AMD EPYC).", "r²SCAN single point with Berry-phase polarisation, 5 runs (42 atoms, 54 k-points): 21 to 30 s each on 16 vCPUs (AMD EPYC), summing to 2.3 min.", "Together these used 2.0 vCPU-hours."]}}